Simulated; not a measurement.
{"formula": "MnC2O4·3H2O", "space_group": "Pcca", "property": "Bader charges", "method": {"name": "r²SCAN+U+rVV10 (U = 1.7 eV on Mn), with Bader's analysis of the density", "program": "our DFT code", "known_error": "In our tests on over 100 crystals, our DFT code's and VASP's mean charges of an element differed by 0.01 e in the median, and by about 0.3 e at most, in perchlorates, where our DFT code's match a calculation with all the electrons."}, "notes": ["A Bader charge is not an oxidation state: in a salt it's usually smaller, and in an alloy it also counts how the atoms share the space.", "Our own script averages the atoms' charges, and gives any maximum of the density on a bond between two like atoms of a non-metal or metalloid to those atoms.", "The remaining notes are on the crystal's structure and ground state.", "In our tests on oxides of divalent Mn or Ni, the gap in r²SCAN with a U was mostly too narrow, by up to 1.8 eV.", "r²SCAN+U+rVV10 can choose the wrong magnetic order, or give one to a crystal that really has none."], "values": {"mean_charges_e": {"Mn": 1.6, "H": 0.64, "C": 1.75, "O": -1.28}, "mean_basin_volumes_Å3": {"Mn": 10.5, "H": 1.8, "C": 4.5, "O": 17.2}}, "structure": {"cell": {"a": 9.604, "b": 6.476, "c": 10.286}, "sites": [["Mn", "4d", 0.25, 0, 0.1509], ["H", "8f", 0.0282, 0.416, 0.1806], ["H", "8f", 0.1206, 0.318, 0.7893], ["H", "8f", 0.2439, 0.2279, 0.8779], ["C", "8f", 0.0181, 0.1082, 0.4732], ["O", "4c", 0, 0.512, 0.25], ["O", "8f", 0.0688, 0.1876, 0.1031], ["O", "8f", 0.1305, 0.1881, 0.5095], ["O", "8f", 0.1805, 0.1962, 0.8066]], "relaxed_in": "r²SCAN+U+rVV10 (U = 1.7 eV on Mn)", "starting_structure": "a measured one from the Crystallography Open Database"}, "ground_state": {"method": "r²SCAN+U+rVV10", "program": "our DFT code", "energy_above_hull_meV_per_atom": 43, "magnetic_order": "antiferromagnetic"}, "notes_on_the_results": {"notes": ["The basins leave out 6% of the cell, where the density is under 0.001 electrons per bohr³.", "The remaining notes are on the crystal's structure and ground state.", "Its volume ends 6% smaller than in the measured structure from which it began. The calculation leaves out thermal and zero-point expansion."]}, "run_times": {"this_property": ["Our DFT code, r²SCAN+U+rVV10 single point with Bader charges (64 atoms, 60 k-points, spin-polarised): 2.0 min on 16 vCPUs (AMD EPYC)."]}}